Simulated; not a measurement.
{"formula": "K4Nb6O17", "space_group": "Pnma", "property": "the band gap in the modified Becke–Johnson potential, a semilocal stand-in for a hybrid", "method": {"name": "the mBJ potential, starting from the crystal as relaxed in r²SCAN", "program": "VASP 6.6.1", "in_general": "Tran and Blaha's potential (2009) is made for gaps. It is self-consistent on the ground state's structure and magnetic order, without spin–orbit coupling. In our tests against measured gaps, it erred by 0.2 eV without bias for 29 common s–p semiconductors, where r²SCAN was 0.55 too low. mBJ averaged 0.7 too low for wide-gap insulators, 0.4 for empty d shells and 1.3 for copper(I). Open d shells can be far off. VASP gives the potential and its levels, and our own scripts find the band edges."}, "structure": {"cell": {"a": 33.088, "b": 7.829, "c": 6.496}, "sites": [["K", "4c", 0.0192, 0.25, 0.2214], ["K", "4c", 0.084, 0.25, 0.6629], ["K", "4c", 0.2174, 0.25, 0.3479], ["K", "4c", 0.281, 0.25, 0.8466], ["Nb", "4c", 0.4051, 0.25, 0.3574], ["Nb", "4c", 0.4514, 0.25, 0.8143], ["Nb", "8d", 0.1259, 0.0069, 0.2341], ["Nb", "8d", 0.1748, 0.0025, 0.7907], ["O", "4c", 0.0036, 0.25, 0.6286], ["O", "4c", 0.1199, 0.25, 0.211], ["O", "4c", 0.1694, 0.25, 0.7727], ["O", "4c", 0.3424, 0.25, 0.2813], ["O", "4c", 0.3805, 0.25, 0.6946], ["O", "4c", 0.4296, 0.25, 0.1056], ["O", "4c", 0.4545, 0.25, 0.5107], ["O", "8d", 0.068, 0.5118, 0.3057], ["O", "8d", 0.1087, 0.5125, 0.9091], ["O", "8d", 0.1488, 0.0033, 0.4937], ["O", "8d", 0.1793, 0.5018, 0.0889], ["O", "8d", 0.2255, 0.5238, 0.707]], "relaxed_in": "r²SCAN", "starting_structure": "a measured one from the Crystallography Open Database"}, "values": {"band_gap_in_mBJ_in_eV": null, "excess_of_the_least_direct_gap_over_the_band_gap_in_mBJ_in_eV": null}, "notes_on_the_results": {"notes": ["Band gap in mBJ, by VASP, on the structure that r²SCAN gave: not settled, since the electrons did not reach self-consistency. VASP's last run ended with a residual of 17.2 in the density, where under 0.02 is needed."]}, "run_times": {"this_calculation": ["VASP, mBJ ground state and band-edge search, with its SCF unconverged, 2 runs (108 atoms, 12 k-points): 3.1 h each on 60 vCPUs (AMD EPYC)."]}}